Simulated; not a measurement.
{"reaction": "[Sr(HSO₄)(H₂O)₇]⁺ ⇌ [Sr(SO₄)(H₂O)₇] + H⁺", "what": "Loss of a proton from Sr(II) with 1 × sulfate, at a net charge of +1", "ligand": {"name": "sulfate", "as_a_neutral_molecule": "H₂SO₄", "SMILES_without_its_movable_protons,_and_with_its_donors_numbered": "[O-:1]S([O-:2])(=[O:3])=[O:4]"}, "about": "An equilibrium in water at 25 °C and infinite dilution, of the sort that decides what wet etches, cleans and polishes dissolve and keep in solution. A complex here has one central atom, and is given in its lowest form found, with whatever number of bound waters that has. Ions and ligands are crossed to fill series, so many of these species would really precipitate, polymerise or react further, or form too slowly to be seen, and none of that is considered.", "series": ["Loss of a proton from M(II) with 1 × sulfate, at a net charge of +1", "Loss of a proton from Sr(II) with 1 × L, at a net charge of +1", "Loss of a proton from Sr(II) with n × sulfate, at a net charge of +3 − 2n", "Loss of a proton from Sr(II) with 1 × sulfate, at a net charge of q"], "method": {"solvent": "There are two models of the water, both inside a continuum. The fuller one gives each solute 12 explicit outer waters, beyond any that are bound to its centre. The other has no outer waters. The continuum has no hydrogen bonds, and hydrates small or highly charged ions too weakly, so without outer waters a reaction that neutralises charge is often too favourable by many powers of ten.", "structures": "The learned potential OrbMol-v2, with a cheap continuum and corrections from DFT, searched the number of bound waters, the donors, the protons' places, the shape and the conformation. The lowest forms were then relaxed in B3LYP-D4 by PySCF, in C-PCM water with SMD's radii, with def2-SVP on H to F, def2-TZVP on heavier atoms (less the main groups' f functions), and diffuse functions on N, chalcogens and halogens. They were ranked by their free energy in ωB97M-V, the main method, less 8 kJ/mol for each bound water, which is our estimate of its gain from outer waters. The lowest was given outer waters, as were any close second and any likely form with one or two more bound waters, which may last only among outer ones. The lowest of those was then taken, by that method and the potential's vibrations, or by DFT's own where those were in doubt. It's used in every method. The model with no outer waters uses the form from which that cluster was begun, which needn't be its own lowest. Except under its clusters, a species is described below as it is with no outer waters.", "outer_waters": "The learned potential searched about 250 arrangements of the outer waters on that form, and B3LYP-D4 relaxed the whole of the likeliest cluster in which the solute keeps its protons and ligands. Its vibrations are from one-sided differences of DFT's forces, less the potential's estimate of their anharmonic error. A solute X has the chemical potential of X(H₂O)₁₂, less that of (H₂O)₁₂ at a twelfth of the liquid's concentration. One minimum so stands for the liquid's many arrangements. Bound waters may come off as it relaxes, which leaves more than 12 outer ones, and those further ones are subtracted at water's own chemical potential. The solute's conformation isn't searched again among the waters, so it may keep an inner hydrogen bond that they would really open. A free ligand, or an ion with only water's ligands, usually has the mean of two or three independent searches. Any CCSD(T) value with outer waters is ωB97M-V's, plus what CCSD(T) changes in the reaction without them, in which each proton is for this counted as H₃O⁺ less H₂O. There is none if a species has another form among the waters.", "free_energies": "All methods share the terms for nuclear motion: a rigid rotor with B3LYP-D4's unscaled harmonic vibrations, from differences of its forces, with Grimme's free-rotor entropy for modes under about 100 cm⁻¹. Small imaginary wavenumbers, which waters' nearly free turns often give, count as real. The terms include the spin's multiplicity and the symmetry number, which for a complex and its clusters is that of its donors on the nearest ideal polyhedron, halved if it's chiral and its ligand isn't. A linear complex has the whole molecule's, if that is larger. Other forms, conformers and orbital degeneracy aren't counted. Solutes are at 1 mol/L, and water is the pure liquid.", "energies": "Final energies are single points by PySCF, in the def2-TZVPD basis with density fitting, in SMD's continuum of water at 25 °C, with SMD18's radii for Br and I and at least 2 Å for each metal. Elements past Kr have def2's scalar-relativistic core potentials, and there is no other relativity, no spin–orbit coupling and no counterpoise correction. The second continuum is C-PCM, with 1.2 times the van der Waals radii (1.32 Å for H, and at least 2.4 Å for metals) and no surface tensions. The values in a vacuum are on the same structures. There most ions with two or more negative charges don't bind their last electrons, which only the basis holds in.", "water": "With outer waters, a water molecule's chemical potential is the step from (H₂O)₁₂ to (H₂O)₁₃, by the means of about 16 searches of each. Without them, it's that of one molecule in the continuum, at 55.34 mol/L.", "protons": "With outer waters, the proton's chemical potential is calculated, as the step from (H₂O)₁₂ to H⁺(H₂O)₁₂. Without them it isn't calculated: its hydration free energy is −1112.5 kJ/mol, which Tissandier and colleagues derived from measurements (as given by Kelly, Cramer and Truhlar, J. Phys. Chem. B 111, 408).", "properties": "Charges, spins and Wiberg's bond orders are of ωB97M-V's orbitals in SMD, in intrinsic atomic orbitals that are built on the free atoms' Hartree–Fock orbitals. The frontier levels are that calculation's too, where the lowest empty one is often a diffuse state, and the dipole is about the centre of mass.", "tests": "Of 464 species that were searched again with twice the starts, 13 came out over 14 kJ/mol lower with outer waters, which is 2.5 powers of ten in a constant, and 13 as much higher. The largest fall was 25 kJ/mol. Of 925 searches of outer waters on ions that had several, 1 ended over 25 kJ/mol above their middle one, or the lower of two. Such a stray is left out, but wouldn't be noticed in a complex with a ligand, which nearly always has only one. In 189 reactions with no outer waters, ωB97M-V/def2-QZVPPD was 2.9 kJ/mol from the main method on average (4.2% of their free energies' mean size). In 189 reactions with no outer waters, ωB97M-V by Psi4 was 0.9 kJ/mol from the main method on average (1.3% of their free energies' mean size).", "runs": "The runs below include those on rival forms, whose warnings needn't apply to the forms that are used."}, "results": [{"model": "with 12 outer waters", "equation": "[Sr(HSO₄)(H₂O)₇]⁺ ⇌ [Sr(SO₄)(H₂O)₇] + H⁺", "known_error": "Against 183 pKa values of complexes and oxoacids that were measured, or follow from measured constants, ωB97M-V's values with 12 outer waters were 1.6 powers of ten off on average (26% of their mean size), with a mean error of −0.3. The other methods' average misses were: PBE0-D3(BJ) 2.2, r²SCAN-D4 2.6, CCSD(T) 2.1 (on 81). Between like-charged cases that differ only in the ion or the ligand, the 1548 changes were off by 55% of their measured mean size, and 90% of the 1221 of a power of ten or more had the right sign. Within one oxidation state, the 563 changes were off by 80% of their measured mean size, and 85% of the 362 of a power of ten or more had the right sign. The check of ωB97M-V, whose marks were 2 powers of ten, 50% and 85%, was missed. For the 50 with this case's charges, the mean error was −0.1, with a standard deviation of 2.5. For the 4 with this ion, the mean error was +0.3. Too few have this ligand to give an error for those.", "scatter": "Independent searches of one solute's outer waters scatter by about 6 kJ/mol, which here is a standard deviation of about 1.4 in the value.", "pKa": {"ωB97M-V": 0.6, "PBE0-D3(BJ)": 2.4, "r²SCAN-D4": 0.6}, "agreement": "The 3 methods agree in sign, and span 1.8. They share the structures and the model of the water, whose errors aren't in that spread."}, {"model": "with no outer waters", "equation": "[Sr(HSO₄)(H₂O)₇]⁺ ⇌ [Sr(SO₄)(H₂O)₇] + H⁺", "known_error": "Against 184 pKa values of complexes and oxoacids that were measured, or follow from measured constants, ωB97M-V's values with no outer waters were 3.7 powers of ten off on average (61% of their mean size), with a mean error of −1.6. The other methods' average misses were: PBE0-D3(BJ) 3.7, r²SCAN-D4 3.6, LC-ωPBE-D3(BJ) 3.8, CCSD(T) 4.3 (on 98). Between like-charged cases that differ only in the ion or the ligand, the 1583 changes were off by 91% of their measured mean size, and 87% of the 1256 of a power of ten or more had the right sign. Within one oxidation state, the 564 changes were off by 118% of their measured mean size, and 85% of the 363 of a power of ten or more had the right sign. The check of ωB97M-V, whose marks were 2 powers of ten, 50% and 85%, was missed. For the 50 with this case's charges, the mean error was −2.6, with a standard deviation of 3.1. For the 4 with this ion, the mean error was −0.3. Too few have this ligand to give an error for those.", "pKa": {"ωB97M-V": 0.3, "PBE0-D3(BJ)": 2.9, "r²SCAN-D4": 1.9, "LC-ωPBE-D3(BJ)": 3.0}, "agreement": "The 4 methods agree in sign, and span 2.7. They share the structures and the model of the water, whose errors aren't in that spread.", "in_another_continuum": {"ωB97M-V in C-PCM": 0.5}}], "free_energy's_parts_kJ_per_mol": {"ωB97M-V energy in a vacuum": 1047.2, "ωB97M-V SMD solvation": 108.5, "the protons' cited hydration": -1112.5, "B3LYP-D4 nuclear motion, with spin and symmetry": -41.3, "total with no outer waters": 1.9, "ωB97M-V change to the model with outer waters": 1.6, "total with 12 outer waters": 3.5}, "species": [{"species": "[Sr(HSO₄)(H₂O)₇]⁺", "spin": "singlet", "coordination_number": 8, "shape": "square antiprismatic", "bonds_to_the_centre": [{"donor": "sulfuryl O of HSO₄", "B3LYP-D4_lengths_Å": [2.602], "ωB97M-V_bond_orders": [0.06]}, {"donor": "H₂O", "B3LYP-D4_lengths_Å": [2.6, 2.608, 2.608, 2.612, 2.613, 2.613, 2.719], "ωB97M-V_bond_orders": [0.05, 0.05, 0.05, 0.05, 0.05, 0.05, 0.04]}], "ωB97M-V_charges_e": {"Sr": 1.78, "HSO₄": -0.99, "H₂O, on average": 0.03}, "the_ligands'_movable_protons_are_on": {"sulfuryl O": 1}, "most_positive_proton": {"on": "O", "ωB97M-V_charge_e": 0.432, "B3LYP-D4_bond_length_Å": 0.972}, "ωB97M-V_levels_eV": {"highest filled": -10.526, "lowest empty": 0.285}, "ωB97M-V_dipole_D": 29.43, "ωB97M-V_SMD_solvation_energy_kJ_per_mol": -484.5, "B3LYP-D4_zero_point_energy_kJ_per_mol": 506.8, "symmetry_number": 1, "searched": {"relaxations by the learned potential": 220, "constitutions ranked by DFT": 16, "forms that DFT began to relax": 9}, "other_forms": [{"form": "[Sr(HSO₄)(H₂O)₆]⁺", "spin": "singlet", "shape": "dodecahedral", "donors": {"sulfuryl O of HSO₄": 2, "H₂O": 6}, "the_ligands'_movable_protons_are_on": {"sulfuryl O": 1}, "free_energy_above_it_with_no_outer_waters_kJ_per_mol": {"ωB97M-V": 1.9, "PBE0-D3(BJ)": 3.7, "r²SCAN-D4": 4.1, "LC-ωPBE-D3(BJ)": 0.4}}], "B3LYP-D4_harmonic_wavenumbers_cm⁻¹": "22i 22 37 47 54 60 72 75 78 80 85 89 93 94 101 111 126 128 131 139 153 155 158 172 180 185 189 196 200 209 220 222 231 236 246 310 333 350 352 366 383 390 416 419 442 449 556 565 573 688 791 820 1030 1143 1210 1353 1574 1575 1575 1576 1577 1578 1597 3146 3510 3745 3769 3769 3770 3771 3772 3820 3822 3847 3848 3848 3849 3850", "B3LYP-D4_atoms_Å": "Sr 0.000 0.000 0.000; O -1.653 -1.372 1.468; S -1.745 -1.617 2.913; O -2.924 -2.355 3.313; O -1.945 -0.180 3.583; O -0.490 -2.155 3.444; O 1.473 -1.417 1.627; O -0.023 1.268 2.405; O -2.278 1.266 0.071; O 0.902 2.426 -0.316; O -0.340 -2.304 -1.156; O 2.269 -0.312 -1.258; O -0.626 0.558 -2.475; H -1.238 0.441 3.237; H 0.932 -1.742 2.380; H -0.369 -3.133 -0.654; H 2.296 -1.089 2.017; H 0.800 1.229 2.920; H -0.255 2.211 2.369; H -2.397 2.196 -0.178; H -2.875 1.127 0.823; H 1.272 2.746 -1.153; H 1.381 2.911 0.374; H 0.039 -2.540 -2.016; H 2.868 -1.049 -1.061; H 2.849 0.437 -1.462; H -1.186 1.315 -2.705; H 0.014 0.489 -3.200", "its_clusters_with_outer_waters": [{"hydrogen_bonds_given_to_the_outer_waters": 10, "hydrogen_bonds_taken_from_them": 7, "ωB97M-V_charge_on_them_e": 0.28, "B3LYP-D4_bonds_to_the_centre_Å": {"sulfuryl O of HSO₄": [2.641], "H₂O": [2.604, 2.619, 2.64, 2.684, 2.685, 2.695, 2.699]}, "ωB97M-V_chemical_potential_less_that_with_no_outer_waters_kJ_per_mol": 13.9}], "the_first_cluster's_B3LYP-D4_atoms_Å": "Sr 0.000 0.000 0.000; O -1.553 -1.400 1.613; S -1.704 -1.375 3.083; O -2.767 -2.230 3.566; O -2.162 0.095 3.439; O -0.414 -1.594 3.743; O 1.530 -0.589 2.043; O -0.678 1.636 2.017; O -2.472 0.925 -0.490; O 1.006 2.356 -0.635; O -0.024 -2.390 -1.031; O 2.453 -0.444 -1.033; O -0.391 0.489 -2.621; H -1.579 0.767 2.924; H 0.965 -0.995 2.738; H -0.761 -2.960 -0.690; H 2.314 -1.187 1.961; H 0.136 1.896 2.520; H -1.202 2.466 1.849; H -2.283 1.826 -0.838; H -2.830 0.427 -1.257; H 1.527 2.333 -1.452; H 1.555 2.874 0.004; H -0.039 -2.487 -2.017; H 2.713 -1.384 -0.882; H 3.189 0.091 -0.697; H -0.546 1.434 -2.774; H 0.396 0.253 -3.168; O -3.907 -2.969 -1.924; H -3.514 -2.149 -2.306; H -3.881 -3.620 -2.641; O -4.287 1.777 1.405; H -5.116 2.010 0.961; H -3.729 1.362 0.704; O 0.137 -2.632 -3.753; H -0.674 -2.313 -4.176; H 0.793 -1.912 -3.889; O -2.905 -0.573 -2.821; H -1.962 -0.303 -2.937; H -3.386 -0.176 -3.562; O 3.593 -2.357 1.811; H 3.314 -2.746 0.950; H 4.452 -1.943 1.636; O 2.553 3.732 1.165; H 3.488 3.809 0.915; H 2.264 4.642 1.344; O 1.898 -0.489 -3.709; H 2.523 -0.069 -4.317; H 2.289 -0.432 -2.804; O -2.297 3.741 1.506; H -3.103 3.177 1.528; H -2.087 3.818 0.550; O 2.545 -3.154 -0.591; H 2.848 -3.791 -1.256; H 1.568 -3.050 -0.722; O -2.148 -3.672 0.076; H -2.831 -3.444 -0.600; H -2.147 -2.922 0.705; O -1.493 3.439 -1.145; H -1.562 3.963 -1.957; H -0.543 3.192 -1.050; O 1.755 1.944 3.181; H 1.885 1.044 2.805; H 2.153 2.558 2.527"}, {"species": "[Sr(SO₄)(H₂O)₇]", "spin": "singlet", "coordination_number": 8, "shape": "dodecahedral", "bonds_to_the_centre": [{"donor": "sulfuryl O of SO₄", "B3LYP-D4_lengths_Å": [2.629], "ωB97M-V_bond_orders": [0.05]}, {"donor": "H₂O", "B3LYP-D4_lengths_Å": [2.586, 2.604, 2.61, 2.617, 2.618, 2.633, 2.702], "ωB97M-V_bond_orders": [0.06, 0.05, 0.05, 0.05, 0.05, 0.05, 0.04]}], "ωB97M-V_charges_e": {"Sr": 1.78, "SO₄": -1.74, "H₂O, on average": -0.01}, "most_positive_proton": {"on": "O", "ωB97M-V_charge_e": 0.425, "B3LYP-D4_bond_length_Å": 0.97}, "ωB97M-V_levels_eV": {"highest filled": -9.703, "lowest empty": 0.372}, "ωB97M-V_dipole_D": 32.16, "ωB97M-V_SMD_solvation_energy_kJ_per_mol": -376.0, "B3LYP-D4_zero_point_energy_kJ_per_mol": 478.7, "symmetry_number": 1, "searched": {"relaxations by the learned potential": 660, "constitutions ranked by DFT": 46, "forms that DFT began to relax": 21}, "other_forms": [{"form": "[Sr(SO₄)(H₂O)₆]", "spin": "singlet", "shape": "pentagonal bipyramidal", "donors": {"sulfuryl O of SO₄": 1, "H₂O": 6}, "free_energy_above_it_with_no_outer_waters_kJ_per_mol": {"ωB97M-V": -0.5, "PBE0-D3(BJ)": -2.4, "r²SCAN-D4": 1.6, "LC-ωPBE-D3(BJ)": -4.4}}, {"form": "[Sr(SO₄)(H₂O)₅]", "spin": "singlet", "shape": "pentagonal bipyramidal", "donors": {"sulfuryl O of SO₄": 2, "H₂O": 5}, "free_energy_above_it_with_no_outer_waters_kJ_per_mol": {"ωB97M-V": 0.5, "PBE0-D3(BJ)": 1.5, "r²SCAN-D4": 6.0, "LC-ωPBE-D3(BJ)": -5.2}}], "B3LYP-D4_harmonic_wavenumbers_cm⁻¹": "28i 27 46 49 53 66 68 71 75 83 90 94 97 106 110 120 125 129 142 148 181 183 186 192 198 207 215 218 224 229 235 242 261 292 296 345 347 365 369 381 420 446 501 509 578 588 601 629 801 838 952 1022 1030 1108 1574 1576 1577 1578 1579 1598 1603 3260 3274 3562 3767 3768 3770 3772 3822 3823 3824 3847 3847 3847 3851", "B3LYP-D4_atoms_Å": "Sr 0.000 0.000 0.000; O -1.545 -1.575 1.429; S -2.686 -1.239 2.345; O -3.724 -0.515 1.552; O -2.168 -0.341 3.419; O -3.250 -2.468 2.926; O 0.161 2.496 -0.774; O 1.386 -2.174 0.447; O 0.981 -0.167 -2.406; O -1.372 -1.969 -1.241; O -2.413 0.957 -0.277; O 2.501 0.718 0.406; O -0.027 0.934 2.411; H -1.778 -2.124 -0.362; H -0.558 3.139 -0.676; H 0.976 3.014 -0.692; H 0.976 -2.928 0.898; H 2.280 -2.115 0.816; H 1.117 -1.020 -2.846; H 1.699 0.400 -2.727; H -2.108 -1.739 -1.828; H -2.996 0.482 0.374; H -2.585 1.900 -0.142; H 3.128 0.811 -0.327; H 2.718 1.443 1.012; H -0.813 0.544 2.879; H -0.036 1.880 2.618", "forms_compared_with_outer_waters": {"about": "Each is from its own search, and as DFT left it. Their free energies are by ωB97M-V and the learned potential's vibrations, and are unsure by about 10 kJ/mol. ", "forms": [{"form": "[Sr(SO₄)(H₂O)₇]", "spin": "singlet", "shape": "capped square antiprismatic", "donors": {"sulfuryl O of SO₄": 2, "H₂O": 7}, "free_energy_kJ_per_mol": 0}, {"form": "[Sr(SO₄)(H₂O)₆]", "spin": "singlet", "shape": "dodecahedral", "donors": {"sulfuryl O of SO₄": 2, "H₂O": 6}, "free_energy_kJ_per_mol": 28}]}, "its_clusters_with_outer_waters": [{"its_form_in_this_cluster": {"form": "[Sr(SO₄)(H₂O)₇]", "spin": "singlet", "shape": "capped square antiprismatic", "donors": {"sulfuryl O of SO₄": 2, "H₂O": 7}}, "hydrogen_bonds_given_to_the_outer_waters": 8, "hydrogen_bonds_taken_from_them": 10, "ωB97M-V_charge_on_them_e": -0.13, "B3LYP-D4_bonds_to_the_centre_Å": {"sulfuryl O of SO₄": [2.648, 2.713], "H₂O": [2.644, 2.674, 2.684, 2.707, 2.715, 2.772, 2.78]}, "ωB97M-V_chemical_potential_less_that_with_no_outer_waters_kJ_per_mol": 8.5}], "the_first_cluster's_B3LYP-D4_atoms_Å": "Sr 0.000 0.000 0.000; O -0.677 -1.375 2.159; S -2.067 -0.873 2.392; O -2.470 -0.200 1.105; O -2.058 0.133 3.478; O -2.974 -1.992 2.690; O 0.770 2.565 -0.715; O 1.444 -2.262 0.043; O 1.348 -0.002 -2.275; O -1.234 -1.984 -1.365; O -1.709 1.194 -1.740; O 2.357 0.376 1.205; O -0.234 1.760 2.138; H -1.699 -2.607 -0.756; H -0.040 3.113 -0.784; H 1.153 2.570 -1.607; H 2.330 -2.270 0.433; H 1.553 -2.621 -0.861; H 1.412 -0.921 -2.609; H 2.275 0.304 -2.102; H -1.951 -1.644 -1.944; H -1.908 2.089 -1.386; H -1.172 1.365 -2.530; H 3.126 -0.102 0.862; H 2.625 1.328 1.246; H -0.856 1.328 2.770; H 0.620 1.768 2.598; O 3.791 1.122 -1.779; H 3.771 1.385 -0.846; H 3.648 1.964 -2.280; O -3.354 -0.732 -2.705; H -3.573 -0.650 -3.645; H -2.905 0.108 -2.447; O 2.680 3.069 1.162; H 3.478 3.440 0.756; H 2.002 3.057 0.444; O -1.024 4.370 1.864; H -0.228 4.923 1.885; H -0.701 3.448 2.026; O 3.136 3.348 -3.236; H 2.353 2.921 -3.667; H 3.737 3.573 -3.961; O 1.015 -2.740 -2.674; H 0.993 -3.436 -3.346; H 0.090 -2.631 -2.341; O 0.987 1.957 -4.201; H 0.976 1.223 -3.540; H 0.154 2.437 -4.080; O -3.829 2.207 0.909; H -3.339 1.363 1.023; H -3.245 2.753 0.352; O -1.812 3.751 -0.618; H -2.086 4.513 -1.150; H -1.559 4.108 0.278; O 1.559 -0.743 3.679; H 0.696 -1.017 3.299; H 1.982 -0.302 2.913; O -2.898 -3.545 0.269; H -2.798 -3.228 1.190; H -3.631 -2.973 -0.053; O -4.603 -1.372 -0.300; H -3.920 -0.917 0.241; H -4.337 -1.162 -1.220"}], "run_times": ["a search by a learned potential (OrbMol-v2, with a cheap continuum), with single points and forces by B3LYP-D4 in C-PCM water in PySCF, 3 runs (24 to 31 atoms): 470 to 752 s each on 16 vCPUs (AMD EPYC, Intel Xeon).", "relaxation of the likeliest forms by B3LYP-D4 in C-PCM water, in PySCF, 3 runs (27 to 28 atoms): 865 to 1,633 s each on 16 vCPUs (AMD EPYC).", "a search by a learned potential (OrbMol-v2, with a cheap continuum), with single points by B3LYP-D4 in C-PCM water in PySCF (3 atoms): 18 s on 8 vCPUs (AMD EPYC).", "relaxation of the likeliest forms by B3LYP-D4 in C-PCM water, in PySCF (3 atoms): 17 s on 4 vCPUs (AMD EPYC).", "vibrations by B3LYP-D4 in C-PCM water, in PySCF (3 atoms): 5 s on 4 vCPUs (AMD EPYC).", "def2-TZVPD single points in PySCF, in four functionals in SMD water, and in ωB97M-V also in C-PCM and a vacuum, 9 runs (3 to 25 atoms): 11 to 1,272 s each on 4 vCPUs (AMD EPYC, Intel Xeon).", "def2-TZVPD single points in PySCF, in four functionals in SMD water, and in ωB97M-V also in C-PCM and a vacuum, 5 runs (27 to 28 atoms): 562 to 1,032 s each on 8 vCPUs (AMD EPYC, Intel Xeon).", "vibrations by B3LYP-D4 in C-PCM water, in PySCF, 5 runs (21 to 28 atoms): 616 to 2,408 s each on 16 vCPUs (AMD EPYC, Intel Xeon).", "relaxation of the likeliest forms by B3LYP-D4 in C-PCM water, in PySCF, 2 runs (24 to 25 atoms): 201 to 1,477 s each on 8 vCPUs (AMD EPYC).", "a search of outer waters by a learned potential (OrbMol-v2, with a cheap continuum), 3 runs (60 to 64 atoms): 706 to 1,279 s each on 32 vCPUs (AMD EPYC, Intel Xeon).", "relaxation with outer waters by B3LYP-D4 in C-PCM water, in PySCF, 3 runs (60 to 64 atoms): 1,103 to 1,969 s each on 32 vCPUs (Intel Xeon).", "vibrations with outer waters by B3LYP-D4 in C-PCM water, in PySCF, 8 runs (63 to 64 atoms): 2,248 to 3,653 s each on 32 vCPUs (AMD EPYC, Intel Xeon).", "def2-TZVPD single points in PySCF, in three functionals in SMD water, 3 runs (60 to 64 atoms): 1,084 to 1,389 s each on 32 vCPUs (AMD EPYC, Intel Xeon).", "a search by a learned potential (OrbMol-v2, with a cheap continuum), with single points by B3LYP-D4 in C-PCM water in PySCF (30 atoms): 557 s on 16 vCPUs (AMD EPYC)."]}